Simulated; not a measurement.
{"formula": "Sc2Fe", "space_group": "C2/m", "property": "altermagnetism and spin splitting", "method": {"name": "r²SCAN", "program": "dft", "known_error": "Its classing of a given order agreed with a second analysis for all 137 antiferromagnets in our tests, so it is as sure as the calculated order and structure."}, "notes": ["These values belong to the calculated collinear order, which may well not be the real one, and another order would have others.", "The remaining notes are on the crystal's structure and ground state.", "r²SCAN puts the magnetic metals Cr, Fe and Co too low in energy beside many of their compounds, so one that has been made can seem unstable, most of all where that element is among its competing phases.", "r²SCAN can give a metal moments that are too large, or that the real one lacks, and can choose the wrong order."], "caution": "The crystal's structure or ground state is in some doubt; see the notes after the results.", "structure": {"cell": {"a": 11.151, "b": 3.476, "c": 7.631, "beta": 125.07}, "sites": [["Sc", "4i", 0.0857, 0, 0.369], ["Sc", "4i", 0.3293, 0, 0.9198], ["Fe", "4i", 0.3893, 0, 0.3347]], "relaxed_in": "r²SCAN", "starting_structure": "a guess, made by putting other elements into a known structure and scaling its cell"}, "values": {"is_altermagnet": false, "largest_spin_moment_within_a_sphere_μB": 2.25}, "ground_state": {"method": "r²SCAN", "program": "dft", "energy_above_hull_meV_per_atom": 117, "magnetic_order": "antiferromagnetic"}, "notes_on_the_results": {"notes": ["In the calculated order, spins are parallel out to 4.17 Å, and opposed in all of the Fe–Fe pairs at 4.53 Å and in none at 5.30 Å. The real crystal's pattern can be another.", "It isn't an altermagnet, since a translation takes one spin's atoms to the other's, which makes the two spins' bands the same at every k-point. None of the orders that were searched is one.", "The remaining notes are on the crystal's structure and ground state.", "Another structure of this formula, one built by analogy in space group C2/m too but with its atoms arranged differently, lies 9 meV per atom below the crystal."]}}